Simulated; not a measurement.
{"formula": "PdGa", "space_group": "P2_13", "property": "relaxed structure and ground state", "method": {"name": "LDA", "program": "dft", "in_general": "The crystal is relaxed with density functional theory in a plane-wave PAW code, using LDA, the local density approximation, with spin. DFT starts from a learned potential's guess (PET-MAD or PET-OMat) where that lies near the starting structure, and from the starting structure too where the guess goes far. A few collinear magnetic orders are tried wherever a moment survives, and the relaxation keeps the starting symmetry unless such an order lowers it. All this is at 0 K, for perfectly ordered crystals, without zero-point energy, spin–orbit coupling, a Hubbard U or long-range dispersion forces.", "caveats": ["Its PAW files were made for PBE, and in tests two programs' LDA formation energies typically differed by 0.01 eV per atom, and by 0.02 in oxides."]}, "structure": {"cell": {"a": 4.834}, "sites": [["Pd", "4a", 0.3575, 0.3575, 0.3575], ["Ga", "4a", 0.657, 0.657, 0.657]], "relaxed_in": "LDA", "starting_structure": "a measured one from the Crystallography Open Database", "before_relaxation": {"space_group": "P2_13", "cell": {"a": 4.897}, "sites": [["Pd", "4a", 0.3576, 0.3576, 0.3576], ["Ga", "4a", 0.657, 0.657, 0.657]]}}, "values": {"volume_Å3_per_atom": 14.12, "density_g_per_cm3": 10.36, "formation_energy_eV_per_atom": -0.703, "band_gap_eV": 0.0, "magnetic_order": "none"}, "measured": ["Measured at 295 K: a = 4.897 Å (Armbrüster et al., Zeitschrift für Kristallographie - New Crystal Structures 225, 617, 2010; COD 8103055). The relaxed volume is 3.8% smaller. In the measured cell, the relaxed fractional coordinates put every atom within 0.01 Å of its measured place."], "notes_on_the_results": {"notes": ["Relaxed PdGa: space group P2_13, 8 atoms in the primitive cell, 14.12 Å³ per atom, 10.36 g/cm³", "Neighbours: Pd has 7 Ga (1 at 2.51, 3 at 2.54 and 3 at 2.67 Å) and 6 Pd at 2.97 Å. Ga has 7 Pd (1 at 2.51, 3 at 2.54 and 3 at 2.67 Å) and 6 Ga at 2.99 Å.", "Formation energy: −0.703 eV per atom, from fcc Pd (space group Fm-3m) and α-Ga (space group Cmce).", "Magnetism: no moments. No lower state came from starting with parallel spins.", "Band gap (LDA): none, so it is a metal. Its electrons could fill whole bands, but these overlap the next by at least 1.49 eV. The density of states at the Fermi level, averaged over about 0.1 eV, is 0.26 per eV per atom."]}, "run_times": {"this_calculation": ["LDA single point, 5 runs (8 atoms): from 2 s (250 k-points, light settings) to 9 s (250 k-points, spin-polarised, light settings) on 4 vCPUs (AMD EPYC), summing to 27 s.", "LDA relaxation (8 atoms, 432 k-points, 5 steps): 71 s on 4 vCPUs (Intel Xeon).", "LDA single point with band energies (8 atoms, 432 k-points, bands at 121 k-points): 12 s on 4 vCPUs (AMD EPYC).", "Together these used 7.3 vCPU-minutes."]}}